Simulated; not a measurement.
{"formula": "Mn3CrS6", "space_group": "R-3", "property": "relaxed structure and formation energy", "method": {"name": "r²SCAN", "program": "dft", "known_error": "On magnetic metals in our tests, it missed measured formation enthalpies by 0.08 eV per atom and volumes by 2% on average. Its competing phases and elements may have used any of our builds. Put on one zero, their energies agreed within 0.13 meV per atom in nine of ten, but about one magnetic run in fifty ended in another state."}, "notes": ["A learned potential took the relaxation's first steps, and DFT finished it. No distortion of lower symmetry was looked for, except any that an order of spins or orbitals brings, so the crystal may be unstable against one.", "The hull is built from a list of measured and predicted phases of these elements, in the same method. Most of those were relaxed by a learned potential and then loosely by DFT, which in a few left the potential's cell as it was.", "In our tests the cohesive energies of 22 transition metals missed by 0.4 eV per atom on average, and a compound carries its elements' errors in proportion.", "The states at the Fermi level are averaged over about 0.1 eV.", "A label such as Mn1 counts that element's sites, in the structure's order.", "Our list of phases has no other structure of this formula, so none was compared.", "Without a U, r²SCAN can turn an insulating sulfide or selenide with moments into a metal, as r²SCAN did GaV₄S₈ in our tests, though most such metals had no gap in HSE06 either.", "r²SCAN can give a metal moments that are too large, or that the real one lacks, and can choose the wrong order."], "caution": "Some of these results are doubtful; see the notes after them.", "values": {"formation_energy_eV_per_atom": -0.892, "energy_above_hull_meV_per_atom": 72, "cohesive_energy_eV_per_atom": 3.98, "band_gap_eV": 0.0, "states_at_fermi_level_per_eV_per_atom": 0.36, "unenhanced_sommerfeld_coefficient_mJ_per_K2_per_mol_of_atoms": 0.85, "density_g_per_cm3": 3.72, "volume_Å3_per_atom": 18.25, "magnetic_order": "ferromagnetic", "kind_of_order_is_decided_in_this_method": true, "net_moment_μB_per_formula_unit": 15.0, "dimensions_of_bonding": 3, "is_polar": false, "nearest_neighbours_Å": {"Mn–S": 2.4, "Cr–S": 2.43}, "neighbours": {"Mn1": "6 S at 2.47 Å [MnS₆ octahedron]", "Mn2": "6 S (3 at 2.40 and 3 at 2.46 Å) and 1 Cr at 3.03 Å [MnS₆ octahedron, angles 85 to 98°]", "Cr": "6 S at 2.43 Å and 2 Mn at 3.03 Å [CrS₆ octahedron, angles 86 to 94°]", "S": "3 Mn (1 at 2.40, 1 at 2.46 and 1 at 2.47 Å) and 1 Cr at 2.43 Å"}, "shortest_distances_of_other_pairs_Å": {"Mn–Mn": 3.52}, "lowest_mixture_of_other_formulas": [{"formula": "MnS2", "space_group": "P-3m1", "share_of_atoms": 0.45, "formation_energy_eV_per_atom": -0.782, "structure_is_by_analogy": true}, {"formula": "MnCr2S4", "space_group": "Fd-3m", "share_of_atoms": 0.35, "formation_energy_eV_per_atom": -1.108, "structure_is_from": "the Materials Project"}, {"formula": "MnS", "space_group": "F-43m", "share_of_atoms": 0.2, "formation_energy_eV_per_atom": -1.12, "structure_is_from": "the Materials Project"}], "energy_above_that_mixture_meV_per_atom": 72}, "structure": {"cell": {"a": 6.081, "c": 17.095}, "sites": [["Mn", "3a", 0, 0, 0], ["Mn", "6c", 0, 0, 0.323], ["Cr", "3b", 0, 0, 0.5], ["S", "18f", 0.0031, 0.3176, 0.5873]], "relaxed_in": "r²SCAN", "before_relaxation": {"source": "a calculated one from the Alexandria database", "space_group": "R-3", "cell": {"a": 5.807, "c": 16.395}, "sites": [["Mn", "3a", 0, 0, 0], ["Mn", "6c", 0, 0, 0.3282], ["Cr", "3b", 0, 0, 0.5], ["S", "18f", 0.0043, 0.3283, 0.5853]]}}, "notes_on_the_results": {"notes": ["Through its 6 S, Mn1 shares edges with 6 Mn, and corners with 6 Cr. Through its 6 S, Mn2 shares a face with 1 Cr, edges with 6 Mn, and corners with 3 Cr. Through its 6 S, Cr shares faces with 2 Mn, and corners with 12 Mn.", "The formation energy is relative to antiferromagnetic δ-Mn (lower in r²SCAN than its usual form), antiferromagnetic bcc Cr and orthorhombic S₈.", "The MnS in the mixture lies 45 meV per atom below its usual form, which is in space group Fm-3m (COD 9008675).", "The relaxed crystal is itself among the listed phases, one from Alexandria.", "The Mn ions lie on a symmetry axis and, by a rough count from the net moment, may have their d level partly filled, and no run started from a Jahn–Teller distortion that alternates from ion to ion. So r²SCAN could have missed a gap that needs such a distortion, or an order of the orbitals or charges."]}, "run_times": {"relaxation_and_ground_state": ["The learned potential PET-OMat, first guess at the structure, which DFT may not use (10 atoms): 8 s on 4 vCPUs (AMD EPYC).", "r²SCAN single point, 14 runs (spin-polarised): from 6 s (10 atoms, 4×4×4 k-mesh) to 86 s (20 atoms, 224 k-points) on 4 vCPUs, summing to 5.3 min.", "r²SCAN single point, 2 runs (spin-polarised, light settings): 26 s (40 atoms, 64 k-points) and 38 s (20 atoms, 100 k-points) on 16 vCPUs.", "r²SCAN single point, 2 runs (20 atoms, 100 k-points, spin-polarised, light settings): 3 to 4 s each on one H100 GPU.", "r²SCAN relaxation (10 atoms, 320 k-points, spin-polarised, 8 steps): 32 s on 4 vCPUs (AMD EPYC 9R45).", "r²SCAN relaxation, 3 runs (spin-polarised): from 4 s (10 atoms, 6×6×6 k-mesh, 7 steps) to 7 s (40 atoms, 64 k-points, 9 steps) on one H100 GPU, summing to 19 s.", "r²SCAN relaxation (20 atoms, 120 k-points, spin-polarised, 8 steps): 3.2 min on 16 vCPUs (Intel Xeon).", "r²SCAN single point with band energies (10 atoms, 448 k-points, bands at 246 k-points, spin-polarised): 4 s on one H100 GPU.", "r²SCAN single point with band energies (10 atoms, 448 k-points, bands at 25 k-points, spin-polarised): 42 s on 4 vCPUs (Intel Xeon Platinum 8488C).", "Together these used 96 vCPU-minutes and 29 s of an H100."]}}